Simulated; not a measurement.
{"material": "amorphous Si₀.₈Er₀.₂O₁.₉ on GaN", "family": "amorphous insulators on GaN and silicon carbide", "design": {"channel": "GaN", "host": "Si", "guest": "Er", "share": 0.2, "nitrogen": 0}, "what": "one periodic stack of amorphous Si₀.₈Er₀.₂O₁.₉ and GaN(0001), with two interfaces", "formula": "Er8Ga120H18N120O85Si32", "method": "Quenched from the melt with the learned potential PET-MAD, and partly relaxed in r²SCAN (our DFT code) with the channel's inner planes held. The barriers use this stack's line-up, HSE06 edges for the channel, and dielectric-dependent PBE0 edges for the vibrating glass. The channel is two mirrored halves, whose backs are capped with hydrogen and face each other across a gap.", "check_against_measurements": {"summary": "Barriers for holes were compared with 18 photoemission values from three groups, mostly of simple oxides on GaN. A change of insulator within one group's values was 0.63 eV off, against 1.03 eV for predicting no change, but among the metal oxides alone it was hardly better than predicting no change. Barriers for electrons failed the same check (1.6 eV off, no better than no change), and oxynitrides, the interface's own dipole and the other properties are unchecked.", "properties": {"barrier for holes": {"bar": "missed, with an error in a change of 0.63 eV, where 0.5 was allowed and predicting no change gives 1.03", "least_change_taken_as_resolved": "0.65 eV"}}, "failed": {"barrier for electrons": "an error in a change of 1.63 eV, against a bar of 0.50 and 1.60 for predicting no change"}}, "known_limit": "Against 12 measured cases on GaN and SiC, ten of this method's conduction edges were within about 0.8 eV, as often high as low. MgO's was about 3 eV too low, and that of an oxide of Al and Ti 1.5 eV too high. So a change in the barrier for electrons between insulators was no better than predicting none. Where our DFT code holds a lanthanide's 4f shell in the core, it uses pslibrary's PAW files with an added f projector. That projector was set by agreement with VASP, so a repeat in VASP isn't wholly independent.", "caveats": ["The learned potential treated Er as Y. DFT has Er with its 4f shell in the core, so the edges leave out any 4f levels.", "By our own rule, a cell is partly crystallised if its cations' strongest Bragg peak is over half a perfect crystal's. Glassy ones have 0.15 to 0.4 of it, and some lie between.", "The hybrid's gaps of these glasses can miss those of real films by about 2 eV either way. Silica's is 9.9 eV against a measured 8.9 (Afanas'ev and Stesmans, 2000), and MgO's barriers on GaN are 2.3 eV for holes and 0.1 for electrons, against a measured 1.2 and 2.8 (Supardan and colleagues, 2019)."], "against_photoemission": "This very pair wasn't compared. In the check's SiO₂ on GaN, the barrier for holes is within 0.1 eV of the median of 2 series of measurements (whose values span 1.2 eV). This design may miss by another amount.", "quench_ps": 13.8, "partly_crystallised": false, "strongest_bragg_peak_of_the_cations": 0.2, "barriers_ev": {"electrons": 4.029, "holes": 1.191}, "r2scan_gap_at_one_k_point_ev": 1.453, "largest_force_left_ev_angstrom": 0.043, "structure_from_learned_potential": {"lattice_angstrom": [[9.567, 5.524, 0.0], [-9.567, 5.524, 0.0], [0.0, 0.0, 48.065]], "sites_fractional": [["Ga", 0.0076, 0.4991, 0.5853], ["Ga", 0.1615, 0.8289, 0.5863], ["Ga", 0.9992, 0.9959, 0.5841], ["Ga", 0.1658, 0.3252, 0.5832], ["Ga", 0.336, 0.6654, 0.5812], ["Ga", 0.3367, 0.1675, 0.5822], ["Ga", 0.5009, 0.4979, 0.5812], ["Ga", 0.6673, 0.8327, 0.5831], ["Ga", 0.5034, 0.0067, 0.5842], ["Ga", 0.6739, 0.3372, 0.5833], ["Ga", 0.8339, 0.6666, 0.5824], ["Ga", 0.8375, 0.1661, 0.5847], ["N", 0.1677, 0.6675, 0.5707], ["N", 0.3308, 0.9952, 0.5716], ["N", 0.1683, 0.1615, 0.5696], ["N", 0.3312, 0.4943, 0.5698], ["N", 0.5017, 0.8381, 0.571], ["N", 0.5056, 0.3338, 0.5691], ["N", 0.666, 0.6664, 0.5686], ["N", 0.8328, 0.9981, 0.5702], ["N", 0.6719, 0.1679, 0.5706], ["N", 0.8418, 0.5013, 0.5713], ["N", 0.0009, 0.8325, 0.5705], ["N", 0.003, 0.3331, 0.5704], ["Ga", 0.1657, 0.6669, 0.5301], ["Ga", 0.3323, 0.9983, 0.5303], ["Ga", 0.1666, 0.1657, 0.5294], ["Ga", 0.3326, 0.4985, 0.5293], ["Ga", 0.501, 0.8348, 0.5298], ["Ga", 0.501, 0.3334, 0.5291], ["Ga", 0.6668, 0.6671, 0.529], ["Ga", 0.8334, 1.0, 0.5299], ["Ga", 0.6678, 0.1667, 0.53], ["Ga", 0.8349, 0.5, 0.5301], ["Ga", 0.0007, 0.8338, 0.53], ["Ga", 0.0002, 0.3335, 0.53], ["N", 0.0, 0.5, 0.5164], ["N", 0.1667, 0.8333, 0.5164], ["N", 0.0, 0.0, 0.5164], ["N", 0.1667, 0.3333, 0.5164], ["N", 0.3333, 0.6667, 0.5164], ["N", 0.3333, 0.1667, 0.5164], ["N", 0.5, 0.5, 0.5164], ["N", 0.6667, 0.8333, 0.5164], ["N", 0.5, 0.0, 0.5164], ["N", 0.6667, 0.3333, 0.5164], ["N", 0.8333, 0.6667, 0.5164], ["N", 0.8333, 0.1667, 0.5164], ["Ga", 0.0, 0.5, 0.4757], ["Ga", 0.1667, 0.8333, 0.4757], ["Ga", 0.0, 0.0, 0.4757], ["Ga", 0.1667, 0.3333, 0.4757], ["Ga", 0.3333, 0.6667, 0.4757], ["Ga", 0.3333, 0.1667, 0.4757], ["Ga", 0.5, 0.5, 0.4757], ["Ga", 0.6667, 0.8333, 0.4757], ["Ga", 0.5, 0.0, 0.4757], ["Ga", 0.6667, 0.3333, 0.4757], ["Ga", 0.8333, 0.6667, 0.4757], ["Ga", 0.8333, 0.1667, 0.4757], ["N", 0.1667, 0.6667, 0.4624], ["N", 0.3333, 1.0, 0.4624], ["N", 0.1667, 0.1667, 0.4624], ["N", 0.3333, 0.5, 0.4624], ["N", 0.5, 0.8333, 0.4624], ["N", 0.5, 0.3333, 0.4624], ["N", 0.6667, 0.6667, 0.4624], ["N", 0.8333, 1.0, 0.4624], ["N", 0.6667, 0.1667, 0.4624], ["N", 0.8333, 0.5, 0.4624], ["N", 0.0, 0.8333, 0.4624], ["N", 1.0, 0.3333, 0.4624], ["Ga", 0.1667, 0.6667, 0.4216], ["Ga", 0.3333, 1.0, 0.4216], ["Ga", 0.1667, 0.1667, 0.4216], ["Ga", 0.3333, 0.5, 0.4216], ["Ga", 0.5, 0.8333, 0.4216], ["Ga", 0.5, 0.3333, 0.4216], ["Ga", 0.6667, 0.6667, 0.4216], ["Ga", 0.8333, 1.0, 0.4216], ["Ga", 0.6667, 0.1667, 0.4216], ["Ga", 0.8333, 0.5, 0.4216], ["Ga", 0.0, 0.8333, 0.4216], ["Ga", 1.0, 0.3333, 0.4216], ["N", 0.0, 0.5, 0.4083], ["N", 0.1667, 0.8333, 0.4083], ["N", 0.0, 0.0, 0.4083], ["N", 0.1667, 0.3333, 0.4083], ["N", 0.3333, 0.6667, 0.4083], ["N", 0.3333, 0.1667, 0.4083], ["N", 0.5, 0.5, 0.4083], ["N", 0.6667, 0.8333, 0.4083], ["N", 0.5, 0.0, 0.4083], ["N", 0.6667, 0.3333, 0.4083], ["N", 0.8333, 0.6667, 0.4083], ["N", 0.8333, 0.1667, 0.4083], ["Ga", 0.0, 0.5, 0.3676], ["Ga", 0.1667, 0.8333, 0.3676], ["Ga", 0.0, 0.0, 0.3676], ["Ga", 0.1667, 0.3333, 0.3676], ["Ga", 0.3333, 0.6667, 0.3676], ["Ga", 0.3333, 0.1667, 0.3676], ["Ga", 0.5, 0.5, 0.3676], ["Ga", 0.6667, 0.8333, 0.3676], ["Ga", 0.5, 0.0, 0.3676], ["Ga", 0.6667, 0.3333, 0.3676], ["Ga", 0.8333, 0.6667, 0.3676], ["Ga", 0.8333, 0.1667, 0.3676], ["N", 0.1667, 0.6667, 0.3543], ["N", 0.3333, 1.0, 0.3543], ["N", 0.1667, 0.1667, 0.3543], ["N", 0.3333, 0.5, 0.3543], ["N", 0.5, 0.8333, 0.3543], ["N", 0.5, 0.3333, 0.3543], ["N", 0.6667, 0.6667, 0.3543], ["N", 0.8333, 1.0, 0.3543], ["N", 0.6667, 0.1667, 0.3543], ["N", 0.8333, 0.5, 0.3543], ["N", 0.0, 0.8333, 0.3543], ["N", 1.0, 0.3333, 0.3543], ["H", 0.3333, 1.0, 0.3331], ["H", 0.1667, 0.1667, 0.3331], ["H", 0.3333, 0.5, 0.3331], ["H", 0.5, 0.8333, 0.3331], ["H", 0.6667, 0.6667, 0.3331], ["H", 0.6667, 0.1667, 0.3331], ["H", 0.8333, 0.5, 0.3331], ["H", 0.0, 0.8333, 0.3331], ["H", 1.0, 0.3333, 0.3331], ["Ga", 0.9981, 0.5017, 0.9977], ["Ga", 0.1706, 0.8417, 0.9996], ["Ga", 0.007, 0.01, 0.9983], ["Ga", 0.1677, 0.3366, 0.0021], ["Ga", 0.3373, 0.6666, 0.0002], ["Ga", 0.3325, 0.1715, 0.0013], ["Ga", 0.497, 0.5045, 0.0051], ["Ga", 0.6667, 0.8405, 0.9981], ["Ga", 0.5, 0.0041, 0.0068], ["Ga", 0.6687, 0.3385, 0.0011], ["Ga", 0.8388, 0.6746, 0.9989], ["Ga", 0.8343, 0.169, 0.999], ["N", 0.1671, 0.6676, 0.0105], ["N", 0.3364, 0.0074, 0.0151], ["N", 0.1665, 0.1698, 0.0155], ["N", 0.3325, 0.5023, 0.0159], ["N", 0.501, 0.8376, 0.0141], ["N", 0.5034, 0.3398, 0.0136], ["N", 0.6677, 0.6728, 0.0116], ["N", 0.8347, 0.0029, 0.0119], ["N", 0.6687, 0.1697, 0.0141], ["N", 0.8375, 0.5067, 0.0129], ["N", 0.0045, 0.8421, 0.0129], ["N", 0.9982, 0.338, 0.0126], ["Ga", 0.1661, 0.6663, 0.053], ["Ga", 0.3324, 0.0008, 0.0553], ["Ga", 0.1658, 0.1662, 0.0547], ["Ga", 0.3323, 0.4997, 0.0556], ["Ga", 0.5006, 0.8327, 0.0548], ["Ga", 0.5002, 0.333, 0.0547], ["Ga", 0.6684, 0.6688, 0.0538], ["Ga", 0.8345, 0.0007, 0.0531], ["Ga", 0.6686, 0.168, 0.0549], ["Ga", 0.835, 0.5016, 0.0537], ["Ga", 0.0009, 0.8356, 0.0534], ["Ga", 0.9996, 0.3342, 0.0536], ["N", 0.0, 0.5, 0.0674], ["N", 0.1667, 0.8333, 0.0674], ["N", 0.0, 0.0, 0.0674], ["N", 0.1667, 0.3333, 0.0674], ["N", 0.3333, 0.6667, 0.0674], ["N", 0.3333, 0.1667, 0.0674], ["N", 0.5, 0.5, 0.0674], ["N", 0.6667, 0.8333, 0.0674], ["N", 0.5, 0.0, 0.0674], ["N", 0.6667, 0.3333, 0.0674], ["N", 0.8333, 0.6667, 0.0674], ["N", 0.8333, 0.1667, 0.0674], ["Ga", 0.0, 0.5, 0.1081], ["Ga", 0.1667, 0.8333, 0.1081], ["Ga", 0.0, 0.0, 0.1081], ["Ga", 0.1667, 0.3333, 0.1081], ["Ga", 0.3333, 0.6667, 0.1081], ["Ga", 0.3333, 0.1667, 0.1081], ["Ga", 0.5, 0.5, 0.1081], ["Ga", 0.6667, 0.8333, 0.1081], ["Ga", 0.5, 0.0, 0.1081], ["Ga", 0.6667, 0.3333, 0.1081], ["Ga", 0.8333, 0.6667, 0.1081], ["Ga", 0.8333, 0.1667, 0.1081], ["N", 0.1667, 0.6667, 0.1214], ["N", 0.3333, 1.0, 0.1214], ["N", 0.1667, 0.1667, 0.1214], ["N", 0.3333, 0.5, 0.1214], ["N", 0.5, 0.8333, 0.1214], ["N", 0.5, 0.3333, 0.1214], ["N", 0.6667, 0.6667, 0.1214], ["N", 0.8333, 1.0, 0.1214], ["N", 0.6667, 0.1667, 0.1214], ["N", 0.8333, 0.5, 0.1214], ["N", 0.0, 0.8333, 0.1214], ["N", 1.0, 0.3333, 0.1214], ["Ga", 0.1667, 0.6667, 0.1621], ["Ga", 0.3333, 1.0, 0.1621], ["Ga", 0.1667, 0.1667, 0.1621], ["Ga", 0.3333, 0.5, 0.1621], ["Ga", 0.5, 0.8333, 0.1621], ["Ga", 0.5, 0.3333, 0.1621], ["Ga", 0.6667, 0.6667, 0.1621], ["Ga", 0.8333, 1.0, 0.1621], ["Ga", 0.6667, 0.1667, 0.1621], ["Ga", 0.8333, 0.5, 0.1621], ["Ga", 0.0, 0.8333, 0.1621], ["Ga", 1.0, 0.3333, 0.1621], ["N", 0.0, 0.5, 0.1754], ["N", 0.1667, 0.8333, 0.1754], ["N", 0.0, 0.0, 0.1754], ["N", 0.1667, 0.3333, 0.1754], ["N", 0.3333, 0.6667, 0.1754], ["N", 0.3333, 0.1667, 0.1754], ["N", 0.5, 0.5, 0.1754], ["N", 0.6667, 0.8333, 0.1754], ["N", 0.5, 0.0, 0.1754], ["N", 0.6667, 0.3333, 0.1754], ["N", 0.8333, 0.6667, 0.1754], ["N", 0.8333, 0.1667, 0.1754], ["Ga", 0.0, 0.5, 0.2161], ["Ga", 0.1667, 0.8333, 0.2161], ["Ga", 0.0, 0.0, 0.2161], ["Ga", 0.1667, 0.3333, 0.2161], ["Ga", 0.3333, 0.6667, 0.2161], ["Ga", 0.3333, 0.1667, 0.2161], ["Ga", 0.5, 0.5, 0.2161], ["Ga", 0.6667, 0.8333, 0.2161], ["Ga", 0.5, 0.0, 0.2161], ["Ga", 0.6667, 0.3333, 0.2161], ["Ga", 0.8333, 0.6667, 0.2161], ["Ga", 0.8333, 0.1667, 0.2161], ["N", 0.1667, 0.6667, 0.2295], ["N", 0.3333, 1.0, 0.2295], ["N", 0.1667, 0.1667, 0.2295], ["N", 0.3333, 0.5, 0.2295], ["N", 0.5, 0.8333, 0.2295], ["N", 0.5, 0.3333, 0.2295], ["N", 0.6667, 0.6667, 0.2295], ["N", 0.8333, 1.0, 0.2295], ["N", 0.6667, 0.1667, 0.2295], ["N", 0.8333, 0.5, 0.2295], ["N", 0.0, 0.8333, 0.2295], ["N", 1.0, 0.3333, 0.2295], ["H", 0.3333, 1.0, 0.2507], ["H", 0.1667, 0.1667, 0.2507], ["H", 0.3333, 0.5, 0.2507], ["H", 0.5, 0.8333, 0.2507], ["H", 0.6667, 0.6667, 0.2507], ["H", 0.6667, 0.1667, 0.2507], ["H", 0.8333, 0.5, 0.2507], ["H", 0.0, 0.8333, 0.2507], ["H", 1.0, 0.3333, 0.2507], ["O", 0.6701, 0.321, 0.6219], ["O", 0.6695, 0.6731, 0.7124], ["O", 0.8134, 0.2936, 0.8113], ["O", 0.2718, 0.9461, 0.9118], ["O", 0.9504, 0.2109, 0.7587], ["Si", 0.8353, 0.6001, 0.8192], ["O", 0.7757, 0.2225, 0.6791], ["Si", 0.7962, 0.0701, 0.7553], ["O", 0.1132, 0.7952, 0.6237], ["O", 0.4812, 0.7201, 0.6834], ["O", 0.3751, 0.0074, 0.8588], ["O", 0.7659, 0.9238, 0.7673], ["Si", 0.675, 0.1798, 0.8949], ["Si", 0.5714, 0.606, 0.9036], ["O", 0.0421, 0.7409, 0.6811], ["O", 0.3204, 0.1825, 0.8794], ["O", 0.7469, 0.0674, 0.7236], ["Si", 0.3711, 0.5441, 0.7733], ["O", 0.8796, 0.5131, 0.8405], ["O", 0.125, 0.2941, 0.7146], ["O", 0.8753, 0.1729, 0.622], ["O", 0.6882, 0.0922, 0.7763], ["Si", 0.5192, 0.195, 0.6335], ["O", 0.2031, 0.3584, 0.8765], ["O", 0.642, 0.7937, 0.6212], ["O", 0.5316, 0.9971, 0.6888], ["O", 0.1845, 0.6897, 0.9346], ["O", 0.6801, 0.5925, 0.9241], ["O", 0.2467, 0.0152, 0.733], ["O", 0.9351, 0.6284, 0.9158], ["Si", 0.925, 0.7202, 0.7621], ["Si", 0.2794, 0.8575, 0.9378], ["Si", 0.6718, 0.1216, 0.7022], ["O", 0.3983, 0.685, 0.7875], ["Er", 0.3767, 0.0826, 0.6978], ["O", 0.0399, 0.4948, 0.6244], ["O", 0.7947, 0.6552, 0.6192], ["Er", 0.257, 0.5485, 0.7022], ["O", 0.5789, 0.654, 0.8229], ["O", 0.4103, 0.4461, 0.7923], ["Si", 0.8044, 0.3143, 0.9483], ["O", 0.7672, 0.4522, 0.7058], ["Si", 0.1131, 0.0194, 0.7432], ["O", 0.6599, 0.8699, 0.96], ["Si", 0.3621, 0.0618, 0.8886], ["O", 0.4597, 0.3828, 0.8417], ["Si", 0.6578, 0.6579, 0.6295], ["O", 0.002, 0.1514, 0.6674], ["O", 0.1615, 0.1693, 0.7593], ["Si", 0.1565, 0.799, 0.6556], ["Si", 0.0927, 0.1558, 0.6942], ["O", 0.4445, 0.4482, 0.8998], ["Si", 0.559, 0.6298, 0.6873], ["O", 0.4817, 0.5921, 0.7475], ["Si", 0.6792, 0.3613, 0.7315], ["O", 0.8233, 0.1864, 0.9606], ["O", 0.3826, 0.1964, 0.6196], ["Si", 0.6953, 0.2382, 0.7866], ["O", 0.5214, 0.1621, 0.9004], ["O", 0.6491, 0.6854, 0.8754], ["O", 0.232, 0.7222, 0.7168], ["O", 0.2389, 0.1762, 0.6827], ["Er", 0.3512, 0.3449, 0.6518], ["O", 0.2126, 0.2249, 0.9201], ["O", 0.9822, 0.6693, 0.7362], ["O", 0.222, 0.462, 0.6593], ["Si", 0.0345, 0.567, 0.9245], ["Si", 0.5255, 0.4884, 0.8167], ["O", 0.7567, 0.6606, 0.7606], ["Er", 0.8444, 0.0217, 0.925], ["O", 0.2149, 0.4392, 0.7591], ["O", 0.1919, 0.3457, 0.9651], ["O", 0.7812, 0.3095, 0.9155], ["O", 0.939, 0.6601, 0.7925], ["O", 0.685, 0.0453, 0.9013], ["Si", 0.503, 0.7764, 0.9454], ["O", 0.3312, 0.6535, 0.6192], ["O", 0.2982, 0.9399, 0.6627], ["Si", 0.0532, 0.3436, 0.8853], ["O", 0.0121, 0.8889, 0.7629], ["Si", 0.1944, 0.5587, 0.6385], ["O", 0.992, 0.0093, 0.6217], ["O", 0.9706, 0.209, 0.904], ["O", 0.2241, 0.899, 0.9647], ["O", 0.5121, 0.045, 0.6236], ["Si", 0.2987, 0.308, 0.8927], ["Er", 0.4593, 0.8585, 0.6541], ["Si", 0.707, 0.7526, 0.8451], ["O", 0.7098, 0.2545, 0.8624], ["O", 0.0217, 0.0271, 0.7162], ["O", 0.6845, 0.3277, 0.9641], ["O", 0.5123, 0.5126, 0.62], ["Er", 0.8426, 0.4248, 0.6675], ["O", 0.318, 0.1921, 0.9649], ["Er", 0.6066, 0.8603, 0.7984], ["O", 0.6737, 0.4911, 0.8094], ["Si", 0.0703, 0.6629, 0.7093], ["O", 0.4376, 0.8806, 0.9426], ["O", 0.5729, 0.4176, 0.74], ["Si", 0.1117, 0.2767, 0.7492], ["Si", 0.8518, 0.3542, 0.8425], ["O", 0.2219, 0.6905, 0.6591], ["O", 0.0332, 0.0724, 0.9614], ["O", 0.7498, 0.3493, 0.7608], ["Si", 0.1901, 0.2082, 0.9527], ["O", 0.5179, 0.7077, 0.9172], ["O", 0.9606, 0.4654, 0.9547], ["Si", 0.8475, 0.7006, 0.9295], ["O", 0.9778, 0.344, 0.8561], ["O", 0.5452, 0.1882, 0.7995], ["Er", 0.4949, 0.2108, 0.8404], ["O", 0.4283, 0.4725, 0.69], ["O", 0.6626, 0.6453, 0.6624], ["Si", 0.0004, 0.1504, 0.6334], ["O", 0.5952, 0.1958, 0.7209], ["O", 0.5091, 0.2421, 0.6647], ["O", 0.8835, 0.8506, 0.9184], ["O", 0.8355, 0.7257, 0.837], ["O", 0.0271, 0.5079, 0.6966], ["O", 0.7249, 0.8998, 0.837], ["O", 0.1546, 0.28, 0.6213], ["Si", 0.622, 0.5837, 0.7405], ["O", 0.4099, 0.653, 0.9673], ["O", 0.8742, 0.6983, 0.9627], ["O", 0.0671, 0.4803, 0.9022]]}, "structure_after_r2scan": {"lattice_angstrom": [[9.567, 5.524, 0.0], [-9.567, 5.524, 0.0], [0.0, 0.0, 48.065]], "sites_fractional": [["Ga", 0.0054, 0.4965, 0.5854], ["Ga", 0.1585, 0.8256, 0.5865], ["Ga", 0.9972, 0.9936, 0.5839], ["Ga", 0.1636, 0.3226, 0.5833], ["Ga", 0.3338, 0.663, 0.5817], ["Ga", 0.3343, 0.165, 0.5823], ["Ga", 0.4991, 0.4957, 0.582], ["Ga", 0.665, 0.8305, 0.583], ["Ga", 0.5003, 0.003, 0.5845], ["Ga", 0.6714, 0.334, 0.5839], ["Ga", 0.8311, 0.6643, 0.583], ["Ga", 0.8355, 0.1634, 0.5846], ["N", 0.1659, 0.6652, 0.5708], ["N", 0.3284, 0.9927, 0.5717], ["N", 0.1665, 0.1597, 0.5695], ["N", 0.3298, 0.4923, 0.5702], ["N", 0.499, 0.8355, 0.571], ["N", 0.5041, 0.3321, 0.5695], ["N", 0.6634, 0.6637, 0.5687], ["N", 0.8311, 0.9959, 0.57], ["N", 0.6692, 0.165, 0.5709], ["N", 0.8392, 0.4987, 0.5716], ["N", 0.9986, 0.8296, 0.5706], ["N", 0.0013, 0.3308, 0.5704], ["Ga", 0.1656, 0.6668, 0.5302], ["Ga", 0.332, 0.998, 0.5305], ["Ga", 0.1665, 0.1656, 0.5295], ["Ga", 0.3325, 0.4983, 0.5296], ["Ga", 0.5005, 0.8345, 0.53], ["Ga", 0.501, 0.3335, 0.5294], ["Ga", 0.6664, 0.6666, 0.5291], ["Ga", 0.8332, 0.9997, 0.5299], ["Ga", 0.6674, 0.1664, 0.5302], ["Ga", 0.8345, 0.4998, 0.5304], ["Ga", 0.0003, 0.8334, 0.5301], ["Ga", 0.0001, 0.3333, 0.53], ["N", 0.0, 0.5, 0.5164], ["N", 0.1667, 0.8333, 0.5164], ["N", 0.0, 0.0, 0.5164], ["N", 0.1667, 0.3333, 0.5164], ["N", 0.3333, 0.6667, 0.5164], ["N", 0.3333, 0.1667, 0.5164], ["N", 0.5, 0.5, 0.5164], ["N", 0.6667, 0.8333, 0.5164], ["N", 0.5, 0.0, 0.5164], ["N", 0.6667, 0.3333, 0.5164], ["N", 0.8333, 0.6667, 0.5164], ["N", 0.8333, 0.1667, 0.5164], ["Ga", 0.0, 0.5, 0.4757], ["Ga", 0.1667, 0.8333, 0.4757], ["Ga", 0.0, 0.0, 0.4757], ["Ga", 0.1667, 0.3333, 0.4757], ["Ga", 0.3333, 0.6667, 0.4757], ["Ga", 0.3333, 0.1667, 0.4757], ["Ga", 0.5, 0.5, 0.4757], ["Ga", 0.6667, 0.8333, 0.4757], ["Ga", 0.5, 0.0, 0.4757], ["Ga", 0.6667, 0.3333, 0.4757], ["Ga", 0.8333, 0.6667, 0.4757], ["Ga", 0.8333, 0.1667, 0.4757], ["N", 0.1667, 0.6667, 0.4624], ["N", 0.3333, 1.0, 0.4624], ["N", 0.1667, 0.1667, 0.4624], ["N", 0.3333, 0.5, 0.4624], ["N", 0.5, 0.8333, 0.4624], ["N", 0.5, 0.3333, 0.4624], ["N", 0.6667, 0.6667, 0.4624], ["N", 0.8333, 1.0, 0.4624], ["N", 0.6667, 0.1667, 0.4624], ["N", 0.8333, 0.5, 0.4624], ["N", 0.0, 0.8333, 0.4624], ["N", 1.0, 0.3333, 0.4624], ["Ga", 0.1667, 0.6667, 0.4216], ["Ga", 0.3333, 1.0, 0.4216], ["Ga", 0.1667, 0.1667, 0.4216], ["Ga", 0.3333, 0.5, 0.4216], ["Ga", 0.5, 0.8333, 0.4216], ["Ga", 0.5, 0.3333, 0.4216], ["Ga", 0.6667, 0.6667, 0.4216], ["Ga", 0.8333, 1.0, 0.4216], ["Ga", 0.6667, 0.1667, 0.4216], ["Ga", 0.8333, 0.5, 0.4216], ["Ga", 0.0, 0.8333, 0.4216], ["Ga", 1.0, 0.3333, 0.4216], ["N", 0.0, 0.5, 0.4083], ["N", 0.1667, 0.8333, 0.4083], ["N", 0.0, 0.0, 0.4083], ["N", 0.1667, 0.3333, 0.4083], ["N", 0.3333, 0.6667, 0.4083], ["N", 0.3333, 0.1667, 0.4083], ["N", 0.5, 0.5, 0.4083], ["N", 0.6667, 0.8333, 0.4083], ["N", 0.5, 0.0, 0.4083], ["N", 0.6667, 0.3333, 0.4083], ["N", 0.8333, 0.6667, 0.4083], ["N", 0.8333, 0.1667, 0.4083], ["Ga", 0.0, 0.5, 0.3676], ["Ga", 0.1667, 0.8333, 0.3676], ["Ga", 0.0, 0.0, 0.3676], ["Ga", 0.1667, 0.3333, 0.3676], ["Ga", 0.3333, 0.6667, 0.3676], ["Ga", 0.3333, 0.1667, 0.3676], ["Ga", 0.5, 0.5, 0.3676], ["Ga", 0.6667, 0.8333, 0.3676], ["Ga", 0.5, 0.0, 0.3676], ["Ga", 0.6667, 0.3333, 0.3676], ["Ga", 0.8333, 0.6667, 0.3676], ["Ga", 0.8333, 0.1667, 0.3676], ["N", 0.1667, 0.6667, 0.3543], ["N", 0.3333, 1.0, 0.3543], ["N", 0.1667, 0.1667, 0.3543], ["N", 0.3333, 0.5, 0.3543], ["N", 0.5, 0.8333, 0.3543], ["N", 0.5, 0.3333, 0.3543], ["N", 0.6667, 0.6667, 0.3543], ["N", 0.8333, 1.0, 0.3543], ["N", 0.6667, 0.1667, 0.3543], ["N", 0.8333, 0.5, 0.3543], ["N", 0.0, 0.8333, 0.3543], ["N", 1.0, 0.3333, 0.3543], ["H", 0.3333, 1.0, 0.3331], ["H", 0.1667, 0.1667, 0.3331], ["H", 0.3333, 0.5, 0.3331], ["H", 0.5, 0.8333, 0.3331], ["H", 0.6667, 0.6667, 0.3331], ["H", 0.6667, 0.1667, 0.3331], ["H", 0.8333, 0.5, 0.3331], ["H", 0.0, 0.8333, 0.3331], ["H", 1.0, 0.3333, 0.3331], ["Ga", 0.9973, 0.5007, 0.9973], ["Ga", 0.1696, 0.8408, 0.9992], ["Ga", 0.0058, 0.0091, 0.9982], ["Ga", 0.166, 0.3355, 0.0019], ["Ga", 0.3385, 0.6652, 0.0003], ["Ga", 0.332, 0.1718, 0.0008], ["Ga", 0.4952, 0.507, 0.0032], ["Ga", 0.6678, 0.8402, 0.9981], ["Ga", 0.4994, 0.0033, 0.0058], ["Ga", 0.6673, 0.3379, 0.0006], ["Ga", 0.8378, 0.6736, 0.9987], ["Ga", 0.8334, 0.1681, 0.9988], ["N", 0.1678, 0.6671, 0.0103], ["N", 0.3359, 0.0071, 0.0146], ["N", 0.1657, 0.1692, 0.0154], ["N", 0.3304, 0.5002, 0.016], ["N", 0.5013, 0.8376, 0.0139], ["N", 0.5025, 0.3413, 0.013], ["N", 0.6675, 0.6724, 0.0118], ["N", 0.8348, 0.003, 0.0121], ["N", 0.6677, 0.169, 0.0139], ["N", 0.837, 0.506, 0.0127], ["N", 0.0039, 0.8412, 0.0127], ["N", 0.9969, 0.3373, 0.0126], ["Ga", 0.1661, 0.6661, 0.0528], ["Ga", 0.3326, 0.0009, 0.0549], ["Ga", 0.1657, 0.1662, 0.0546], ["Ga", 0.3323, 0.4993, 0.0555], ["Ga", 0.5007, 0.833, 0.0546], ["Ga", 0.5001, 0.3338, 0.0541], ["Ga", 0.6679, 0.6682, 0.0536], ["Ga", 0.8344, 0.0007, 0.0531], ["Ga", 0.6682, 0.1677, 0.0546], ["Ga", 0.8349, 0.5015, 0.0534], ["Ga", 0.0007, 0.8355, 0.0532], ["Ga", 0.9994, 0.3342, 0.0535], ["N", 0.0, 0.5, 0.0674], ["N", 0.1667, 0.8333, 0.0674], ["N", 0.0, 0.0, 0.0674], ["N", 0.1667, 0.3333, 0.0674], ["N", 0.3333, 0.6667, 0.0674], ["N", 0.3333, 0.1667, 0.0674], ["N", 0.5, 0.5, 0.0674], ["N", 0.6667, 0.8333, 0.0674], ["N", 0.5, 0.0, 0.0674], ["N", 0.6667, 0.3333, 0.0674], ["N", 0.8333, 0.6667, 0.0674], ["N", 0.8333, 0.1667, 0.0674], ["Ga", 0.0, 0.5, 0.1081], ["Ga", 0.1667, 0.8333, 0.1081], ["Ga", 0.0, 0.0, 0.1081], ["Ga", 0.1667, 0.3333, 0.1081], ["Ga", 0.3333, 0.6667, 0.1081], ["Ga", 0.3333, 0.1667, 0.1081], ["Ga", 0.5, 0.5, 0.1081], ["Ga", 0.6667, 0.8333, 0.1081], ["Ga", 0.5, 0.0, 0.1081], ["Ga", 0.6667, 0.3333, 0.1081], ["Ga", 0.8333, 0.6667, 0.1081], ["Ga", 0.8333, 0.1667, 0.1081], ["N", 0.1667, 0.6667, 0.1214], ["N", 0.3333, 1.0, 0.1214], ["N", 0.1667, 0.1667, 0.1214], ["N", 0.3333, 0.5, 0.1214], ["N", 0.5, 0.8333, 0.1214], ["N", 0.5, 0.3333, 0.1214], ["N", 0.6667, 0.6667, 0.1214], ["N", 0.8333, 1.0, 0.1214], ["N", 0.6667, 0.1667, 0.1214], ["N", 0.8333, 0.5, 0.1214], ["N", 0.0, 0.8333, 0.1214], ["N", 1.0, 0.3333, 0.1214], ["Ga", 0.1667, 0.6667, 0.1621], ["Ga", 0.3333, 1.0, 0.1621], ["Ga", 0.1667, 0.1667, 0.1621], ["Ga", 0.3333, 0.5, 0.1621], ["Ga", 0.5, 0.8333, 0.1621], ["Ga", 0.5, 0.3333, 0.1621], ["Ga", 0.6667, 0.6667, 0.1621], ["Ga", 0.8333, 1.0, 0.1621], ["Ga", 0.6667, 0.1667, 0.1621], ["Ga", 0.8333, 0.5, 0.1621], ["Ga", 0.0, 0.8333, 0.1621], ["Ga", 1.0, 0.3333, 0.1621], ["N", 0.0, 0.5, 0.1754], ["N", 0.1667, 0.8333, 0.1754], ["N", 0.0, 0.0, 0.1754], ["N", 0.1667, 0.3333, 0.1754], ["N", 0.3333, 0.6667, 0.1754], ["N", 0.3333, 0.1667, 0.1754], ["N", 0.5, 0.5, 0.1754], ["N", 0.6667, 0.8333, 0.1754], ["N", 0.5, 0.0, 0.1754], ["N", 0.6667, 0.3333, 0.1754], ["N", 0.8333, 0.6667, 0.1754], ["N", 0.8333, 0.1667, 0.1754], ["Ga", 0.0, 0.5, 0.2161], ["Ga", 0.1667, 0.8333, 0.2161], ["Ga", 0.0, 0.0, 0.2161], ["Ga", 0.1667, 0.3333, 0.2161], ["Ga", 0.3333, 0.6667, 0.2161], ["Ga", 0.3333, 0.1667, 0.2161], ["Ga", 0.5, 0.5, 0.2161], ["Ga", 0.6667, 0.8333, 0.2161], ["Ga", 0.5, 0.0, 0.2161], ["Ga", 0.6667, 0.3333, 0.2161], ["Ga", 0.8333, 0.6667, 0.2161], ["Ga", 0.8333, 0.1667, 0.2161], ["N", 0.1667, 0.6667, 0.2295], ["N", 0.3333, 1.0, 0.2295], ["N", 0.1667, 0.1667, 0.2295], ["N", 0.3333, 0.5, 0.2295], ["N", 0.5, 0.8333, 0.2295], ["N", 0.5, 0.3333, 0.2295], ["N", 0.6667, 0.6667, 0.2295], ["N", 0.8333, 1.0, 0.2295], ["N", 0.6667, 0.1667, 0.2295], ["N", 0.8333, 0.5, 0.2295], ["N", 0.0, 0.8333, 0.2295], ["N", 1.0, 0.3333, 0.2295], ["H", 0.3333, 1.0, 0.2507], ["H", 0.1667, 0.1667, 0.2507], ["H", 0.3333, 0.5, 0.2507], ["H", 0.5, 0.8333, 0.2507], ["H", 0.6667, 0.6667, 0.2507], ["H", 0.6667, 0.1667, 0.2507], ["H", 0.8333, 0.5, 0.2507], ["H", 0.0, 0.8333, 0.2507], ["H", 1.0, 0.3333, 0.2507], ["O", 0.6642, 0.3129, 0.6224], ["O", 0.6547, 0.6633, 0.7133], ["O", 0.8051, 0.2861, 0.8114], ["O", 0.2748, 0.9337, 0.9113], ["O", 0.935, 0.187, 0.7589], ["Si", 0.8233, 0.5896, 0.8195], ["O", 0.7646, 0.205, 0.6807], ["Si", 0.7781, 0.0496, 0.7565], ["O", 0.1076, 0.7869, 0.6238], ["O", 0.4645, 0.7091, 0.6838], ["O", 0.3798, 0.0066, 0.8587], ["O", 0.7402, 0.9005, 0.7684], ["Si", 0.6726, 0.1715, 0.8954], ["Si", 0.567, 0.5994, 0.9036], ["O", 0.031, 0.7255, 0.6816], ["O", 0.3188, 0.1751, 0.8809], ["O", 0.7266, 0.0469, 0.7249], ["Si", 0.355, 0.5258, 0.774], ["O", 0.8681, 0.5039, 0.8411], ["O", 0.1156, 0.2836, 0.7152], ["O", 0.8718, 0.1672, 0.6218], ["O", 0.675, 0.0785, 0.7776], ["Si", 0.5123, 0.1877, 0.6339], ["O", 0.2, 0.3522, 0.8761], ["O", 0.6358, 0.7914, 0.6206], ["O", 0.5164, 0.9853, 0.689], ["O", 0.1842, 0.6804, 0.9351], ["O", 0.6798, 0.588, 0.9233], ["O", 0.2295, 0.9933, 0.7312], ["O", 0.9371, 0.6279, 0.9159], ["Si", 0.9088, 0.7024, 0.7618], ["Si", 0.2779, 0.8486, 0.9381], ["Si", 0.6564, 0.105, 0.7034], ["O", 0.3844, 0.6684, 0.7877], ["Er", 0.3667, 0.0743, 0.6975], ["O", 0.037, 0.4879, 0.624], ["O", 0.7889, 0.6543, 0.6194], ["Er", 0.2473, 0.5342, 0.7023], ["O", 0.5664, 0.6422, 0.8227], ["O", 0.3997, 0.4313, 0.7928], ["Si", 0.8026, 0.3098, 0.9481], ["O", 0.7555, 0.4355, 0.7061], ["Si", 0.0989, 0.0012, 0.742], ["O", 0.6647, 0.8693, 0.9599], ["Si", 0.3632, 0.0554, 0.8888], ["O", 0.4492, 0.3724, 0.8429], ["Si", 0.6529, 0.6579, 0.6301], ["O", 0.9977, 0.1461, 0.6673], ["O", 0.1497, 0.1506, 0.7586], ["Si", 0.1452, 0.7875, 0.6562], ["Si", 0.0863, 0.1482, 0.6942], ["O", 0.4384, 0.4416, 0.901], ["Si", 0.55, 0.6257, 0.6874], ["O", 0.4595, 0.5684, 0.7471], ["Si", 0.665, 0.3462, 0.7318], ["O", 0.8229, 0.1828, 0.9605], ["O", 0.3781, 0.1935, 0.6197], ["Si", 0.6844, 0.2263, 0.7872], ["O", 0.5203, 0.1545, 0.9016], ["O", 0.6384, 0.6759, 0.875], ["O", 0.2199, 0.7021, 0.7174], ["O", 0.2341, 0.1717, 0.6829], ["Er", 0.344, 0.3375, 0.6518], ["O", 0.203, 0.2197, 0.9198], ["O", 0.9682, 0.6504, 0.7363], ["O", 0.216, 0.4539, 0.6595], ["Si", 0.033, 0.5619, 0.9244], ["Si", 0.5132, 0.4763, 0.8174], ["O", 0.7398, 0.639, 0.7605], ["Er", 0.8446, 0.0197, 0.925], ["O", 0.1969, 0.418, 0.7611], ["O", 0.1865, 0.3427, 0.9649], ["O", 0.7799, 0.3042, 0.9153], ["O", 0.9249, 0.6463, 0.7925], ["O", 0.6812, 0.0366, 0.9028], ["Si", 0.507, 0.7709, 0.9463], ["O", 0.3263, 0.6492, 0.6196], ["O", 0.2859, 0.9292, 0.6636], ["Si", 0.0497, 0.3378, 0.8846], ["O", 0.9931, 0.8713, 0.7614], ["Si", 0.1892, 0.5516, 0.6388], ["O", 0.9893, 0.0046, 0.6215], ["O", 0.9637, 0.201, 0.9024], ["O", 0.2173, 0.8924, 0.9639], ["O", 0.502, 0.0359, 0.624], ["Si", 0.2948, 0.3013, 0.8928], ["Er", 0.4448, 0.8495, 0.6551], ["Si", 0.6948, 0.7435, 0.8446], ["O", 0.7058, 0.2439, 0.8628], ["O", 0.0108, 0.0148, 0.7149], ["O", 0.6822, 0.3225, 0.9639], ["O", 0.5082, 0.5093, 0.621], ["Er", 0.8342, 0.4055, 0.6694], ["O", 0.3139, 0.1901, 0.9645], ["Er", 0.5852, 0.844, 0.799], ["O", 0.6611, 0.4777, 0.8104], ["Si", 0.0594, 0.6469, 0.7098], ["O", 0.4336, 0.8692, 0.9457], ["O", 0.5565, 0.4009, 0.7389], ["Si", 0.0977, 0.2582, 0.7498], ["Si", 0.8457, 0.3471, 0.8425], ["O", 0.2135, 0.6816, 0.6594], ["O", 0.0289, 0.069, 0.9613], ["O", 0.7365, 0.3346, 0.7609], ["Si", 0.1851, 0.2052, 0.9524], ["O", 0.5154, 0.7019, 0.9177], ["O", 0.9576, 0.4614, 0.9545], ["Si", 0.8461, 0.6983, 0.9291], ["O", 0.9764, 0.342, 0.8553], ["O", 0.5361, 0.1812, 0.8004], ["Er", 0.4953, 0.2087, 0.8409], ["O", 0.4243, 0.4656, 0.6886], ["O", 0.6606, 0.6565, 0.663], ["Si", 0.9971, 0.1452, 0.6334], ["O", 0.5796, 0.1808, 0.7213], ["O", 0.5003, 0.2314, 0.6651], ["O", 0.8804, 0.8479, 0.918], ["O", 0.8235, 0.717, 0.8365], ["O", 0.0177, 0.4927, 0.6962], ["O", 0.7081, 0.8887, 0.8366], ["O", 0.1519, 0.2749, 0.6213], ["Si", 0.604, 0.5667, 0.7405], ["O", 0.424, 0.6464, 0.9691], ["O", 0.87, 0.6947, 0.9624], ["O", 0.0634, 0.4734, 0.9021]]}, "definitions": "The barrier for holes is the channel's valence edge less the insulator's, and that for electrons is the insulator's conduction edge less the channel's. By our own rule, the glass's valence edge passes over one filled level for every 20 anions, which in oxides usually puts it 0.2 to 0.7 eV under the highest, and with nitrogen can put it further. Its conduction edge passes over up to as many empty levels that are spread over fewer than ten atoms.", "run_times": ["r²SCAN and HSE06 on the channel's crystal in our DFT code (4 atoms): 11 s on 16 vCPUs (Intel Xeon).", "melt, quench and vibrations of the glass with PET-MAD, 6 runs (116 atoms): 2,197 to 2,399 s each on 4 vCPUs (AMD EPYC).", "r²SCAN relaxation of the glass in our DFT code, 6 runs (116 atoms): 163 to 704 s each on 16 vCPUs (AMD EPYC, Intel Xeon).", "levels of the glass in our DFT code, once with HSE06 and twice with dielectric-dependent PBE0, 6 runs (116 atoms): 194 to 747 s each on 16 vCPUs (AMD EPYC, Intel Xeon).", "melt and quench of the insulator on the channel with PET-MAD, 10 runs (293 atoms): 1,230 to 1,949 s each on 16 vCPUs (AMD EPYC).", "r²SCAN relaxation of the stack in our DFT code, 10 runs (383 atoms): 354 to 1,063 s each on 16 vCPUs (AMD EPYC, Intel Xeon)."]}